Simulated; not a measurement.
{"step": "Al(N(CH3)2)3Cl* → Al(N(CH3)2)2Cl* + N(CH3)2*", "face": "NiAl(110)", "about": "Part of a network of reactions for the thermal atomic layer deposition of NiAl on itself. The slab was cut from the crystal at rev-vdW-DF2's lattice (a = 2.881 Å), and is 6.2 Å thick, with its lowest 50% of atoms held and Al and Ni outermost. In rev-vdW-DF2 it had the lowest surface energy of 8 endings of 5 low-index faces that aren't polar, each in its smallest cell, at chemical potentials midway between those of the film's equilibria with its two neighbouring solids. In rev-vdW-DF2's tests of this slab with Cl, CO and an adatom, a finer k-mesh than the energies' moved an energy of adsorption by up to 0.02 eV (1.2%), a wider cell (where the site was the same) by 0.01 eV (1.1%), and more held layers by 0.04 eV (2.9%), where the percentages are of those energies' mean size.", "method": "Plane-wave PAW DFT in our DFT code. rev-vdW-DF2 made the structures and vibrations, from starts that learned potentials proposed, and r²SCAN+rVV10, optB88-vdW and RPBE are single points on those structures. optB88-vdW is close kin to rev-vdW-DF2, so their agreement shows little, and RPBE has no dispersion, so it binds large fragments too weakly. A star marks what is adsorbed. Each fragment is alone in its cell on a clean face, where a film that grows is crowded and rough. Energies are electronic, with no zero-point energy unless they say so. The slab is Al56Ni56, with its lowest 56 atoms held, in a cell of 1.64 nm² by 25 Å, with a dipole correction. Its k-mesh is 2×2 shifted for structures and 3×3 for energies, which are extrapolated from a Gaussian smearing of 0.2 eV. Each energy had a search for lower electronic states. rev-vdW-DF2's also tested for a magnet, and the other methods have spin only where it found one. Wavenumbers are with the slab held still, so by the reduced mass the stretch of a bond to one of its atoms is too low, by up to about half where that atom is much the lighter. Reactants and products are each at their lowest found, and apart, from runs that aren't among those timed here. Atoms count as bonded within 1.22 times the sum of their covalent radii plus 0.1 Å, and hollows of different stacking aren't told apart.", "search": "The learned potential PET-MAD began 18 scans and 40 guesses with the bonds half made, and refined the lowest, which it also tried at 24 other places. Another learned potential climbed from 32 copies of the lowest tops. DFT tried 1 of the lowest paths, and a lower one may exist. Moves between sites and conformers are taken to be faster than the step. One calculator jumped between all these structures, which is the likely cause of any warning on its trajectory's energy.", "known_errors": ["Against 15 barriers of small molecules on Ru, Rh, Ir and NiAl, derived from measurements (three are those of functionals that match molecular beams, one of them RPBE), the mean absolute error was 0.41 eV (46% of the mean size) in rev-vdW-DF2, 0.50 (55%) in r²SCAN+rVV10, 0.35 (39%) in optB88-vdW and 0.16 (18%) in RPBE. On average rev-vdW-DF2 put the 7 from the gas 0.56 eV (77%) too low, the 5 splittings on the surface 0.29 eV (31%) too low and the 3 recombinations 0.28 eV (22%) too high. In rev-vdW-DF2, 29 differences between them of over 0.2 eV (0.87 on average) were 58% off, and 86% had the right sign. So rev-vdW-DF2 missed our pass mark (0.2 eV and 25%, with differences under 50% off and 85% right in sign). RPBE met it. Trends between faces are barely tested. No measured case had a halogen, a precursor or a large ligand, or was on Mo or a silicide.", "In all 26 whole reactions that were checked against tabulated enthalpies (of metal halides, carbonyls and RuO₄), all four methods put the way from the gaseous precursor to the film too far uphill, by a mean 1.6 to 1.9 eV a molecule (47% to 57% of the mean size). Their spread doesn't show this error, and how it's shared among the steps is unknown.", "A random 162 steps were searched again on PET-MAD alone, about three times as hard and from another seed. In rev-vdW-DF2 its top was over 0.1 eV lower (about 14% of a typical barrier) in 24, and that much higher in 11. Only 10 of the lower ones were converged saddles that lead to the products, and those were at most 0.5 eV lower.", "As a test of the program alone, VASP made r²SCAN+rVV10 single points on the same structures for 1099 steps of smaller fragments without spin. Its barriers differed from our DFT code's by a mean 0.004 eV (0.6% of their mean size), and by at most 0.03."], "outcome": "The top is a saddle that was converged on DFT's forces, with a negative curvature along its mode. DFT relaxations from its two sides gave the structures before and after it. Those could stop at 0.05 eV/Å, so either may be a shelf and no true minimum.", "top_above_the_reactants_eV": {"rev-vdW-DF2": 0.19, "r²SCAN+rVV10": 0.16, "optB88-vdW": 0.22, "RPBE": 0.2, "range": "0.06 eV, 31% of their mean size (0.06 eV without RPBE)"}, "reaction_energy_eV": {"rev-vdW-DF2": -0.5, "r²SCAN+rVV10": -0.57, "optB88-vdW": -0.47, "RPBE": -0.68, "range": "0.21 eV, 38% of their mean size (0.10 eV without RPBE)", "signs": "agree"}, "rates": {"about": "By transition-state theory, at kT/h over the highest in free energy of the top and the two sides, with no tunnelling, diffusion or count of equivalent paths. Where two fragments meet, a constant is per site, and is to be multiplied by both coverages. The adsorbate's atoms vibrate harmonically on a rigid slab, with imaginary modes and those under 50 cm⁻¹ raised to that, which understates the entropy of what is loosely bound.", "°C": [200, 300, 400], "forward": {"rev-vdW-DF2_zero_point_change_to_the_top_eV": -0.04, "rev-vdW-DF2_prefactor_over_the_top_at_300_°C_per_s": "5.4e+12", "log10_rate_constant_per_s": {"rev-vdW-DF2": [11.1, 11.4, 11.6], "r²SCAN+rVV10": [11.5, 11.7, 11.9], "optB88-vdW": [10.8, 11.1, 11.4], "RPBE": [11.0, 11.3, 11.6], "range": [0.7, 0.6, 0.5], "range_without_RPBE": [0.7, 0.6, 0.5]}}, "backward": {"rev-vdW-DF2_zero_point_change_to_the_top_eV": 0.01, "rev-vdW-DF2_prefactor_over_the_top_at_300_°C_per_s": "7.2e+11", "log10_rate_constant_per_s": {"rev-vdW-DF2": [4.4, 5.7, 6.6], "r²SCAN+rVV10": [4.0, 5.4, 6.3], "optB88-vdW": [4.4, 5.7, 6.6], "RPBE": [2.3, 4.0, 5.1], "range": [2.1, 1.7, 1.5], "range_without_RPBE": [0.4, 0.3, 0.3]}}}, "in_rev-vdW-DF2": {"apart": {"Al(N(CH3)2)3Cl*": "Al to 1 Al and 1 Ni; N to 1 Al (×3)", "Al(N(CH3)2)2Cl*": "Al to 2 Al and 1 Ni; N to 1 Al (×2)", "N(CH3)2*": "N to 2 Al"}, "along_the_path": {"before": {"eV_against_the_top_on_the_structures_mesh": -0.19, "parting_Al1–N24_Å": 2.08, "bonded": "Al to 1 Al and 1 Ni; N to 1 Al (×3)"}, "top": {"eV_against_the_top_on_the_structures_mesh": 0.0, "parting_Al1–N24_Å": 2.78, "bonded": "Al to 2 Al and 1 Ni; N to 1 Al (×3)"}, "after": {"eV_against_the_top_on_the_structures_mesh": -0.59, "parting_Al1–N24_Å": 4.36, "bonded": "Al to 2 Al and 1 Ni; N to 1 Al (×2); N to 1 Al and 1 Ni"}}, "at_the_top": {"bonds_to_the_slab_Å": {"Al1–Ni(s)": [2.54], "Al1–Al(s)": [2.88, 2.97], "N6–Al(s)": [2.01], "N15–Al(s)": [2.02], "N24–Al(s)": [1.91]}, "own_bonds_Å": {"Al1–N6": 2.03, "C2–N6": 1.49, "N6–C7": 1.49, "Al1–N15": 1.98, "C11–N15": 1.48, "N15–C16": 1.48, "C20–N24": 1.47, "N24–C25": 1.47, "Al1–Cl29": 2.19}, "bader_charge_e": -1.14, "bader_charges_e": {"Al1": 2.14, "C2": 0.27, "N6": -1.47, "C7": 0.29, "C11": 0.29, "N15": -1.49, "C16": 0.27, "C20": 0.31, "N24": -1.33, "C25": 0.32, "Cl29": -0.8}, "work_function_eV": {"clean": 4.87, "with_it": 4.59}, "d_band_centre_of_the_bonded_atoms_when_clean_eV": -1.54, "largest_move_of_a_slab_atom_Å": 0.42, "wavenumbers_cm-1": "89i 66 74 76 94 127 153 157 164 171 178 200 204 212 221 236 238 246 254 270 296 307 316 329 346 372 380 425 457 483 500 507 525 872 885 897 1002 1014 1020 1060 1068 1072 1078 1089 1093 1109 1129 1134 1190 1196 1198 1372 1374 1375 1396 1396 1398 1404 1406 1408 1423 1427 1427 1431 1435 1445 1446 1453 1465 2855 2869 2871 2880 2908 2913 2913 2928 2939 2943 2967 2969 2972 2972 2976 2980 3028 3052", "structure_Å": "Al1 0.00 0.00 2.31; C2 -2.39 -1.45 2.74; H3 -3.46 -1.66 2.58; H4 -2.17 -1.54 3.82; H5 -1.81 -2.23 2.20; N6 -2.03 -0.09 2.26; C7 -2.84 0.85 3.08; H8 -2.48 0.86 4.12; H9 -2.81 1.86 2.66; H10 -3.89 0.52 3.07; C11 -0.33 2.91 2.97; H12 -1.33 3.02 2.52; H13 -0.43 2.61 4.03; H14 0.16 3.89 2.92; N15 0.48 1.92 2.22; C16 1.86 2.05 2.72; H17 1.91 1.81 3.80; H18 2.54 1.38 2.17; H19 2.23 3.09 2.58; C20 1.93 -2.71 2.93; H21 2.68 -3.52 2.81; H22 0.99 -3.07 2.47; H23 1.73 -2.56 4.00; N24 2.37 -1.46 2.32; C25 3.48 -0.94 3.12; H26 4.29 -1.68 3.22; H27 3.92 -0.03 2.67; H28 3.13 -0.68 4.14; Cl29 0.21 -0.37 4.46; Al(s) 0.26 1.97 0.22; Al(s) -2.16 0.21 0.28; Ni(s) 0.21 -0.57 -0.15; Al(s) 2.51 -1.39 0.41"}}, "notes": ["Whatever has over nine atoms other than H is in a wider cell than the rest. Each energy is taken against its own cell's clean slab."], "run_times": ["a search for a fragment's poses with the learned potential PET-MAD (141 atoms): 1,145 s on 16 vCPUs (AMD EPYC).", "a search for a step's saddles with the learned potential PET-MAD (141 atoms): 1,976 s on 16 vCPUs (Intel Xeon).", "rev-vdW-DF2 search for a saddle and its ends in our DFT code, with the learned potential PET-MAD choosing the steps (141 atoms): 721 s on 16 vCPUs (AMD EPYC).", "rev-vdW-DF2 relaxation of a slab in our DFT code (112 atoms): 39 s on 16 vCPUs (AMD EPYC).", "rev-vdW-DF2 single point on a slab in our DFT code, with a search for lower electronic states, 3 runs (112 to 141 atoms): 30 to 485 s each on 16 vCPUs (AMD EPYC).", "r²SCAN+rVV10 single point on a slab in our DFT code, with a search for lower electronic states, 2 runs (112 to 141 atoms): 181 to 283 s each on 16 vCPUs (AMD EPYC).", "optB88-vdW single point on a slab in our DFT code, with a search for lower electronic states, 2 runs (112 to 141 atoms): 49 to 153 s each on 16 vCPUs (AMD EPYC, Intel Xeon).", "RPBE single point on a slab in our DFT code, with a search for lower electronic states, 2 runs (112 to 141 atoms): 39 to 94 s each on 16 vCPUs (AMD EPYC, Intel Xeon).", "searches for saddles and their ends with a learned potential, and not DFT (141 atoms): 26 s on one shared H100.", "rev-vdW-DF2 force constants of an adsorbate by finite differences in our DFT code, 5 runs (141 atoms): 826 to 1,448 s each on 16 vCPUs (AMD EPYC, Intel Xeon)."]}